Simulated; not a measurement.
{"formula": "Rb6BaCl8", "space_group": "Fm-3m", "property": "refractive index and optical absorption", "method": {"name": "r²SCAN+rVV10 by independent particles, moved to HSE06's gap, without excitons, local fields, phonons or spin–orbit coupling", "program": "dft", "known_error": "In our tests on 54 crystals with direct gaps over 1.2 eV, it missed the refractive index measured below the gap by 3% on average, while Abbe numbers were about a quarter too high, and absorption near the edge was often only half the measured."}, "notes": ["The onsets rest on HSE06's gap, which is too narrow in such halides, and leave out excitons, which lower a real edge and so take back part of that error. In our tests on five, that gap lay from 1.5 eV under the measured edge of absorption to 0.3 above it.", "The remaining notes are on the crystal's structure and ground state.", "The gap of a halide in r²SCAN+rVV10 is typically 25 to 35% too narrow, by our tests."], "structure": {"cell": {"a": 13.141}, "sites": [["Rb", "24d", 0, 0.25, 0.25], ["Ba", "4a", 0, 0, 0], ["Cl", "8c", 0.25, 0.25, 0.25], ["Cl", "24e", 0.231, 0, 0]], "relaxed_in": "r²SCAN+rVV10", "starting_structure": "a calculated one from the Alexandria database"}, "values": {"refractive_index_at_long_wavelengths": 1.53, "electronic_permittivity": 2.35, "refractive_index_at_589_nm": 1.55, "abbe_number": 49, "onset_of_direct_absorption_at_1_per_μm_eV": 6.47, "onset_above_band_gap_eV": 0.01, "onset_of_direct_absorption_at_10_per_μm_eV": 7.26, "direct_absorption_at_589_nm_per_μm": 0, "efficiency_of_an_ideal_solar_cell_0.5_μm_thick_by_direct_absorption_percent": 0.0}, "ground_state": {"method": "r²SCAN+rVV10", "program": "dft", "energy_above_hull_meV_per_atom": 43, "magnetic_order": "none"}, "notes_on_the_results": {"notes": ["Every transition is moved up by 0.78 eV, which makes the least direct gap 6.46 eV, as in HSE06. That is also its band gap.", "The transition across r²SCAN+rVV10's least direct gap, at Γ, is allowed: its Kane energy 2|p|²/m is 5.75 eV, as a mean over polarisations. That is summed over the 3 transitions within about 0.03 eV of the lowest.", "Up to 13 eV, the mean ε₂, smoothed by 0.1 eV, has peaks of 2.1 at 7.9 eV, 3.3 at 9.1 eV, 2.7 at 10.4 eV and 2.9 at 11.5 eV."]}, "run_times": {"this_property": ["HSE06 single point with band energies (15 atoms, 2×2×2 k-mesh, bands at 1 k-point): 8 s on 16 vCPUs (AMD EPYC).", "r²SCAN+rVV10 single point with independent-particle optics (15 atoms, 3×3×3 k-mesh, 169 bands, k·p interpolation between the k-points): 74 s on 4 vCPUs (Intel Xeon).", "r²SCAN+rVV10 single point with independent-particle optics (15 atoms, 3×3×3 k-mesh, 1 k-point for the optics, 63 empty bands): 28 s on 4 vCPUs (AMD EPYC).", "Together these used 8.9 vCPU-minutes."]}}